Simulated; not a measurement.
{"formula": "Ni3B", "space_group": "P2_1/m", "property": "relaxed structure and formation energy", "method": {"name": "r²SCAN", "program": "dft", "known_error": "On alloys and other crystals with few anions or none in our tests, it missed measured formation enthalpies by 0.05 eV per atom and volumes by 1.5% on average. Its competing phases and elements may have used any of our builds. Put on one zero, their energies agreed within 0.13 meV per atom in nine of ten, but about one magnetic run in fifty ended in another state."}, "notes": ["A learned potential took the relaxation's first steps, and DFT finished it. No distortion of lower symmetry was looked for, except any that an order of spins or orbitals brings, so the crystal may be unstable against one.", "The hull is built from a list of measured and predicted phases of these elements, in the same method. Most of those were relaxed by a learned potential and then loosely by DFT, which in a few left the potential's cell as it was.", "In our tests the cohesive energies of 22 transition metals missed by 0.4 eV per atom on average, and a compound carries its elements' errors in proportion.", "The states at the Fermi level are averaged over about 0.1 eV.", "A label such as Ni1 counts that element's sites, in the structure's order.", "The formation energy is relative to ferromagnetic fcc Ni and α-rhombohedral B."], "structure": {"cell": {"a": 4.859, "b": 2.675, "c": 5.844, "beta": 101.23}, "sites": [["Ni", "2e", 0.0789, 0.25, 0.3372], ["Ni", "2e", 0.2591, 0.25, 0.9593], ["Ni", "2e", 0.5997, 0.25, 0.3611], ["B", "2e", 0.6815, 0.25, 0.7812]], "relaxed_in": "r²SCAN", "before_relaxation": {"source": "a calculated one from the Alexandria database", "space_group": "P2_1/m", "cell": {"a": 4.922, "b": 2.679, "c": 5.943, "beta": 101.08}, "sites": [["Ni", "2e", 0.0792, 0.25, 0.3378], ["Ni", "2e", 0.2555, 0.25, 0.9603], ["Ni", "2e", 0.5991, 0.25, 0.3594], ["B", "2e", 0.6822, 0.25, 0.7809]]}}, "values": {"formation_energy_eV_per_atom": -0.155, "energy_above_hull_meV_per_atom": 87, "cohesive_energy_eV_per_atom": 5.19, "band_gap_eV": 0.0, "states_at_fermi_level_per_eV_per_atom": 0.55, "unenhanced_sommerfeld_coefficient_mJ_per_K2_per_mol_of_atoms": 1.3, "density_g_per_cm3": 8.33, "volume_Å3_per_atom": 9.31, "magnetic_order": "none", "dimensions_of_bonding": 3, "is_polar": false, "nearest_neighbours_Å": {"Ni–B": 1.98}, "neighbours": {"Ni1": "2 B at 1.98 Å (85° apart) and 11 Ni at 2.36 to 2.68 Å", "Ni2": "3 B (2 at 2.00 and 1 at 2.48 Å, the nearest two 84° apart) and 10 Ni at 2.50 to 2.68 Å [1 more B at 2.80 Å]", "Ni3": "3 B (2 at 1.98 and 1 at 2.41 Å, the nearest two 85° apart) and 11 Ni at 2.36 to 2.68 Å", "B": "8 Ni (6 at 1.98 to 2.00 and 2 at 2.41 to 2.48 Å)"}, "lowest_mixture_of_other_formulas": [{"formula": "Ni5B2", "space_group": "C2/c", "share_of_atoms": 0.875, "formation_energy_eV_per_atom": -0.261, "structure_is_by_analogy": true}, {"formula": "Ni", "share_of_atoms": 0.125}], "energy_above_that_mixture_meV_per_atom": 74}, "measured": ["Measured on Ni3B (Pnma): Sommerfeld coefficient 2.8 mJ/(K²·mol of atoms) (single crystal).", "Measured on Ni3B (Pnma): band gap 0 eV (a metal, no gap).", "Measured on Ni3B (Pnma): density 8.19 g/cm³ (X-ray).", "Measured on Ni3B (Pnma): density 8.17 g/cm³ (298 K).", "Measured on Ni3B (orthorhombic, Pnma): formation enthalpy -88.9 kJ/mol (298 K).", "Measured on Ni3B (Pnma): volume 9.48 Å³/atom (293 K, diffraction)."], "notes_on_the_results": {"notes": ["The crystal lies 87 meV per atom above another structure of this formula, a measured one (COD 8102955) in space group Pnma. That structure has a formation energy of −0.241 eV per atom and 9.1 Å³ per atom, and is listed with 16 atoms in its primitive cell. On its own mesh of k-points, that structure's gap is zero in r²SCAN.", "No lower state came from starting with parallel or opposed spins."]}, "run_times": {"relaxation_and_ground_state": ["The learned potential PET-OMat, first guess at the structure, which DFT may not use (8 atoms): 9 s on 4 vCPUs (AMD EPYC).", "r²SCAN single point, 11 runs (8 atoms): from 11 s (420 k-points, light settings) to 27 s (420 k-points, spin-polarised, light settings) on 4 vCPUs (AMD EPYC), summing to 3.5 min.", "r²SCAN single point (8 atoms, 1,200 k-points): 8 s on 16 vCPUs (AMD EPYC).", "r²SCAN relaxation (8 atoms, 480 k-points, 9 steps): 13 s on 16 vCPUs (AMD EPYC).", "r²SCAN single point with band energies (8 atoms, 560 k-points, bands at 755 k-points): 8 s on 16 vCPUs (AMD EPYC).", "Together these used 23 vCPU-minutes."]}}